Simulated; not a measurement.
{"what": "The passage of one Mg atom through monolayer 1T-ZrS₂ with one S vacancy in the upper face.", "series": ["Metals through monolayer 1T-ZrS₂ with one S vacancy in the upper face (the metal changes)", "Mg through openings in monolayer 1T-ZrS₂ (the opening changes)", "Mg through sheets with one chalcogen vacancy in the upper face (the sheet changes)"], "method": "Plane-wave PAW DFT in our DFT code, with a smooth cutoff about 330 eV, Gaussian smearing of 0.01 eV, a dipole correction and a search for lower electronic states at each minimum and top. Structures, and every value that names no other method, are from r²SCAN+rVV10 on Γ alone, at its own lattice constant. The values of HSE06+rVV10, rev-vdW-DF2, RPBE are single points at those structures, and not their own minima or saddles. HSE06's rVV10 has our DFT code's own fitted damping. RPBE has no dispersion. Each value under energies includes the change that r²SCAN+rVV10 gave on a Γ-centred 3×3 k-mesh. The periodic cell is neutral, with one guest, and the sheet free-standing, with no substrate, metal film or field. Energies are static, with no zero-point or thermal terms, and with collinear spin and no spin–orbit coupling.", "search": "The learned potential PET-MAD-S 1.6 proposed the structures: it dropped the atom on up to ten spots of each face (or of one, where they're alike) and put it at 16 random places in the sheet, all within 2.7 Å of the defect's middle, and relaxed 15 ways through, of which 2 had their minima relaxed in DFT. The minima and tops given here were then relaxed in r²SCAN+rVV10, with every atom free and the cell fixed, the tops by a climbing elastic band. The atom was also dropped into the widest channel in r²SCAN+rVV10 itself. The path is the lowest over all those hops, which may be joined through copies by symmetry. Hops that looked far lower than the highest weren't climbed. No path was tried on which the atom stays behind in place of one of the sheet's, so a lower route may exist.", "lab_check": "The barriers are unchecked, as we found no measured one for a metal's passage through a known opening. Against related measurements, mostly on supported sheets or bulk crystals, r²SCAN+rVV10 missed two of our marks. Taking a top under the free atom's energy plus 0.3 eV as passable, it gave 4 of 5 reported outcomes (3 of them inferred with DFT's help), but not the only one that was blocked, Au at bilayer silica. For K on graphene it gave a binding 46% (0.46 eV) stronger, and a height just over 7% lower, than those on graphite, against marks of 25% and 7%. It met our marks on 6 bond lengths in graphene's holes (1.2% off on average; 4 are EXAFS fits of N-doped carbon powders) and on adatoms' sites and magnetism (5 of 6 right, but not Co's site).", "known_errors": "The search can miss a lower path or minimum. A second one, with other random starts and twice the effort, moved 5 of 58 random cases' barriers by over 0.1 eV: one down by 0.4 eV (53%), and four up by 8 to 14%. Another learned potential led DFT to a barrier over 0.1 eV lower in 2 of 27 (by 4 to 5%), and to such a deeper minimum in 1 of 28 (by 7% of its binding). Cells about twice as large moved 10 barriers by 0.05 eV on average (1.5% of their mean, but 45% of the smallest), and their binding energies by up to 7%, though the cases that depend most on the k-mesh weren't among them. In 4 cases VASP, on the same structures, differed by up to 0.02 eV in the barrier (at most 8%) and up to 0.13 eV in the binding energy (29% of that one).", "definitions": "A minimum counts if the guest has pulled none of the sheet's atoms from its place and lies within 3.5 Å of the defect's axis, or else only where no other was found. A landing is the lowest such one that an atom dropped from that side relaxed into, which can lie within the sheet, or at which the proposed paths stopped at over 1.9 Å from the middle on that side, if the way from there has the same top. A barrier is the path's top over that landing, so it leaves out the energy to get away again afterwards. The binding energy is the free atom's and the empty sheet's, less that of the deepest minimum that counts, which needn't lie on the path. A height is over the sheet's middle plane, as that lies about the atom. The solid metal is hcp Mg.", "empty_sheet": {"cell": "Zr16S31", "unstrained_lattice_constant_A": 3.678, "faces_are_alike": false, "widest_straight_channel_radius_to_the_nuclei_A": 2.06, "cell_moment_muB": {"r²SCAN+rVV10": 0.0, "HSE06+rVV10": 0.0, "rev-vdW-DF2": 0.0, "RPBE": 0.0}, "highest_filled_and_lowest_empty_level_from_the_upper_vacuum_eV": {"r²SCAN+rVV10": [-5.3, -5.15], "HSE06+rVV10": [-5.33, -5.0]}, "about": "This is the lowest form that was found from starts near the plain cut. One whose atoms have hopped to other sites could be lower.", "largest_move_as_the_opening_relaxed_A": 0.44}, "free_atom_moment_muB": {"r²SCAN+rVV10": 0.0, "HSE06+rVV10": 0.0, "rev-vdW-DF2": 0.0, "RPBE": 0.0}, "energies": {"barrier_from_above_eV": {"r²SCAN+rVV10": 2.26, "HSE06+rVV10": 2.2, "rev-vdW-DF2": 2.05, "RPBE": 2.1}, "barrier_from_below_eV": {"r²SCAN+rVV10": 2.09, "HSE06+rVV10": 1.82, "rev-vdW-DF2": 1.96, "RPBE": 2.06}, "binding_energy_eV": {"r²SCAN+rVV10": 1.81, "HSE06+rVV10": 1.72, "rev-vdW-DF2": 1.45, "RPBE": 1.15}, "top_over_the_free_atom_eV": {"r²SCAN+rVV10": 0.45, "HSE06+rVV10": 0.48, "rev-vdW-DF2": 0.6, "RPBE": 0.94}, "deepest_minimum_over_the_solid_metal_eV": {"r²SCAN+rVV10": 0.0}, "top_over_the_solid_metal_eV": {"r²SCAN+rVV10": 2.26}, "deepest_minimum_over_an_adatom_on_the_perfect_sheet_eV": {"r²SCAN+rVV10": 0.19, "HSE06+rVV10": -0.07, "rev-vdW-DF2": 0.26, "RPBE": 0.31}, "top_over_an_adatom_on_the_perfect_sheet_eV": {"r²SCAN+rVV10": 2.45, "HSE06+rVV10": 2.14, "rev-vdW-DF2": 2.31, "RPBE": 2.4}}, "agreement": {"barrier_from_above": "The 4 functionals span 0.21 eV (9% of r²SCAN+rVV10's value), and agree on the sign.", "binding_energy": "The 4 functionals span 0.66 eV (36% of r²SCAN+rVV10's value), and agree on the sign.", "top_over_the_free_atom": "The 4 functionals span 0.49 eV (109% of r²SCAN+rVV10's value), and agree on the sign."}, "rates": {"about": "log₁₀ of the passages a second of an atom at the upper landing, by Arrhenius's law with an assumed, and not calculated, attempt frequency of 10¹³ per second. It leaves out getting away on the far side, and the atom's leaving by easier ways.", "at_100_C": {"r²SCAN+rVV10": -17.5, "HSE06+rVV10": -16.7, "rev-vdW-DF2": -14.7, "RPBE": -15.4, "spread_in_decades": 2.8}, "at_400_C": {"r²SCAN+rVV10": -3.9, "HSE06+rVV10": -3.5, "rev-vdW-DF2": -2.3, "RPBE": -2.7, "spread_in_decades": 1.6}}, "landing_from_above": {"height_A": 2.15, "nearest_neighbours_A": {"S": [2.49, 2.49], "Zr": [3.1, 3.1]}, "guest_hirshfeld_moment_muB": 0.0, "guest_bader_charge_e": 1.01, "largest_move_of_a_sheet_atom_A": 0.23, "cell_moment_muB": {"r²SCAN+rVV10": 2.0, "HSE06+rVV10": 2.0, "rev-vdW-DF2": 2.0, "RPBE": 2.0}, "about_the_moments": "On the finer k-mesh r²SCAN+rVV10 gives the cell 0.0 μB, so these moments, and the splitting of any levels, come partly from the coarser one.", "highest_filled_and_lowest_empty_level_from_the_upper_vacuum_eV": {"r²SCAN+rVV10": [-4.88, -4.78], "HSE06+rVV10": [-4.92, -4.64]}}, "landing_from_below": {"height_A": -2.47, "nearest_neighbours_A": {"S": [2.34, 2.34, 2.34]}, "guest_hirshfeld_moment_muB": 0.01, "guest_bader_charge_e": 1.68, "largest_move_of_a_sheet_atom_A": 0.14, "cell_moment_muB": {"r²SCAN+rVV10": 2.0, "HSE06+rVV10": 2.0, "rev-vdW-DF2": 2.0, "RPBE": 2.0}, "highest_filled_and_lowest_empty_level_from_the_upper_vacuum_eV": {"r²SCAN+rVV10": [-5.3, -5.14], "HSE06+rVV10": [-5.32, -4.98]}}, "top_of_the_path": {"height_A": 1.15, "nearest_neighbours_A": {"S": [2.46, 2.48, 2.62], "Zr": [2.93, 2.95, 3.15]}, "guest_hirshfeld_moment_muB": 0.13, "guest_bader_charge_e": 1.49, "sheet_bonds_opened": ["S–Zr from 2.54 to 3.83 Å"], "sheet_bonds_made": ["S–Zr from 4.32 to 2.94 Å"], "largest_move_of_a_sheet_atom_A": 1.43, "cell_moment_muB": {"r²SCAN+rVV10": 2.0, "HSE06+rVV10": 2.0, "rev-vdW-DF2": 0.0, "RPBE": 2.0}, "about_the_moments": "On the finer k-mesh r²SCAN+rVV10 gives the cell 1.33 μB, so these moments, and the splitting of any levels, come partly from the coarser one.", "highest_filled_and_lowest_empty_level_from_the_upper_vacuum_eV": {"r²SCAN+rVV10": [-5.11, -4.97], "HSE06+rVV10": [-5.17, -4.84]}, "energy_of_bending_the_sheet_alone_eV": 2.36}, "lower_minimum_away_from_the_opening": {"under_the_deepest_that_counts_eV": 0.15, "height_A": 2.64, "from_the_axis_A": 4.24, "nearest_neighbours_A": {"S": [2.34, 2.35, 2.35]}}, "path": {"about": "From above to below, in r²SCAN+rVV10, without the finer mesh. Energies count from the landing from above, and the images' include the smearing's entropy.", "steps": [{"minimum_eV": 0.0, "height_A": 2.15, "nearest_neighbours_A": {"S": [2.49, 2.49], "Zr": [3.1, 3.1]}}, {"hop": "climbed", "top_eV": 2.19, "images_height_A": [2.15, 2.13, 1.76, 1.15, 1.13, 0.94, 0.09, -1.31, -2.28], "images_eV": [0.0, 0.27, 1.37, 2.19, 1.98, 2.01, 1.73, 1.02, 0.74], "images_cell_moment_muB": [2.0, 2.0, 2.0, 2.0, 0.0, 0.0, 0.0, 0.0, 0.0]}, {"minimum_eV": 0.74, "height_A": -2.28, "nearest_neighbours_A": {"S": [2.32, 2.38, 2.4], "Zr": [3.27]}}, {"hop": "climbed", "top_eV": 1.27, "images_height_A": [-2.28, -1.88, -2.35, -2.4, -2.46, -2.47], "images_eV": [0.74, 1.18, 1.27, 0.84, 0.23, 0.06], "images_cell_moment_muB": [0.0, 0.0, 0.0, 2.0, 2.0, 2.0]}, {"minimum_eV": 0.06, "height_A": -2.47, "nearest_neighbours_A": {"S": [2.34, 2.34, 2.34]}}], "crosses_this_far_from_the_axis_A": 1.8, "higher_paths_tops_eV": [2.94]}, "structures": {"about": "Cartesian positions in Å, from r²SCAN+rVV10, of the guest and of 24 of the sheet's atoms about its way.", "cell": [[14.714, 0.0, 0.0], [-7.357, 12.742, 0.0], [0.0, 0.0, 17.0]], "empty": ["Zr -2.12 1.22 -0.30", "S -1.79 -1.03 -1.42", "Zr -3.71 4.32 0.07", "S -1.84 3.08 1.37", "S -3.85 2.22 -1.59", "Zr 0.00 -2.44 -0.30", "S 1.75 -3.13 1.37", "S 0.00 -4.44 -1.59", "Zr 2.12 1.22 -0.30", "S 3.59 0.05 1.37", "S 1.79 -1.03 -1.42", "Zr 0.00 4.25 0.01", "S 1.84 3.08 1.37", "S 0.00 2.06 -1.42", "S 0.00 6.35 1.46", "S -1.85 5.32 -1.41", "Zr 3.68 -2.12 0.01", "Zr 5.59 1.06 0.07", "Zr 3.71 4.32 0.07", "S 3.85 2.22 -1.59", "S 1.85 5.32 -1.41", "S -3.59 0.05 1.37", "Zr -3.68 -2.12 0.01", "S -1.75 -3.13 1.37"], "landing_from_above": ["Mg 0.00 1.36 1.92", "Zr -1.99 1.10 -0.44", "S -1.81 -1.11 -1.56", "Zr -3.72 4.27 0.08", "S -1.75 3.04 1.38", "S -3.85 2.24 -1.53", "Zr 0.00 -2.29 -0.18", "S 1.78 -3.07 1.44", "S 0.00 -4.36 -1.40", "Zr 1.99 1.10 -0.44", "S 3.51 0.04 1.33", "S 1.81 -1.11 -1.56", "Zr 0.00 4.31 -0.14", "S 1.75 3.04 1.38", "S 0.00 2.16 -1.62", "S 0.00 6.31 1.43", "S -1.91 5.32 -1.45", "Zr 3.71 -2.14 -0.02", "Zr 5.55 1.06 0.08", "Zr 3.72 4.27 0.09", "S 3.85 2.24 -1.53", "S 1.91 5.32 -1.45", "S -3.51 0.04 1.32", "Zr -3.71 -2.14 -0.03", "S -1.78 -3.07 1.44"], "landing_from_below": ["Mg 0.00 0.00 -2.55", "Zr -2.17 1.25 -0.17", "S -1.80 -1.04 -1.47", "Zr -3.73 4.33 0.07", "S -1.80 3.11 1.40", "S -3.83 2.21 -1.55", "Zr 0.00 -2.50 -0.17", "S 1.80 -3.12 1.40", "S 0.00 -4.42 -1.55", "Zr 2.16 1.25 -0.17", "S 3.60 0.00 1.40", "S 1.80 -1.04 -1.47", "Zr 0.00 4.37 0.02", "S 1.80 3.12 1.40", "S 0.00 2.08 -1.47", "S 0.00 6.38 1.46", "S -1.86 5.30 -1.45", "Zr 3.78 -2.18 0.02", "Zr 5.61 1.06 0.07", "Zr 3.73 4.33 0.07", "S 3.83 2.21 -1.55", "S 1.86 5.30 -1.45", "S -3.60 0.00 1.40", "Zr -3.78 -2.18 0.02", "S -1.80 -3.12 1.40"], "top_of_the_path": ["Mg 0.09 1.57 1.11", "Zr -2.15 1.15 -0.77", "S -1.69 -1.19 -1.57", "Zr -3.79 4.24 -0.09", "S -1.88 3.04 1.15", "S -3.97 2.31 -1.83", "Zr -0.05 -2.34 0.04", "S 1.70 -3.30 1.69", "S 0.07 -4.27 -1.39", "Zr 2.99 1.33 0.83", "S 4.37 -0.24 2.05", "S 1.71 -0.52 -0.21", "Zr -0.08 4.35 -0.37", "S 1.69 3.43 1.42", "S 0.01 2.09 -1.46", "S -0.02 6.33 1.25", "S -1.99 5.40 -1.60", "Zr 3.69 -2.16 0.53", "Zr 5.75 0.94 -0.03", "Zr 3.60 4.31 -0.22", "S 3.79 2.06 -1.40", "S 1.82 5.36 -1.70", "S -3.52 0.08 1.08", "Zr -3.73 -2.13 -0.19", "S -1.91 -3.12 1.42"]}, "run_times": ["relaxation with r²SCAN+rVV10 in our DFT code (3 atoms): 7 s on 8 vCPUs (AMD EPYC).", "starting structures, relaxed by the learned potential PET-MAD-S 1.6 (47 atoms): 32 s on 4 vCPUs (AMD EPYC).", "r²SCAN+rVV10 relaxations in our DFT code, with searches for lower electronic states, 24 runs (47 to 48 atoms): 45 to 275 s each on 16 vCPUs (AMD EPYC, Intel Xeon).", "a search for resting places and paths, by the learned potential PET-MAD-S 1.6 (48 atoms): 516 s on 8 vCPUs (AMD EPYC).", "r²SCAN+rVV10 climbing elastic band in our DFT code, with a search for lower electronic states at its top, 3 runs (48 atoms): 366 to 1,467 s each on 16 vCPUs (AMD EPYC, Intel Xeon).", "single points in our DFT code, with searches for lower electronic states, by r²SCAN+rVV10, rev-vdW-DF2, RPBE, 5 runs (1 to 48 atoms): 33 to 852 s each on 16 vCPUs (AMD EPYC, Intel Xeon).", "HSE06+rVV10 single point in our DFT code, started from r²SCAN+rVV10's, with searches for lower electronic states, 3 runs (48 atoms): 30 to 36 s each on one H100.", "single points in our DFT code, with searches for lower electronic states, by r²SCAN+rVV10 (47 atoms): 142 s on 16 vCPUs (Intel Xeon).", "HSE06+rVV10 single point in our DFT code, started from r²SCAN+rVV10's, with searches for lower electronic states, 2 runs (1 to 47 atoms): 12 to 36 s each on one H200.", "r²SCAN+rVV10 relaxation of the solid metal in our DFT code (2 atoms): 10 s on 8 vCPUs (Intel Xeon)."]}